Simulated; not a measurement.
{"formula": "Zr2Ni3Zn9", "space_group": "C2/c", "property": "relaxed structure and formation energy", "method": {"name": "r²SCAN", "program": "dft", "known_error": "On alloys and other crystals with few anions or none in our tests, it missed measured formation enthalpies by 0.05 eV per atom and volumes by 1.5% on average. Its competing phases and elements may have used any of our builds. Put on one zero, their energies agreed within 0.13 meV per atom in nine of ten, but about one magnetic run in fifty ended in another state."}, "notes": ["The hull is built from a list of measured and predicted phases of these elements, in the same method. Most of those were relaxed by a learned potential and then loosely by DFT, which in a few left the potential's cell as it was.", "In our tests the cohesive energies of 22 transition metals missed by 0.4 eV per atom on average, and a compound carries its elements' errors in proportion.", "The states at the Fermi level are averaged over about 0.1 eV.", "A label such as Ni1 counts that element's sites, in the structure's order.", "The formation energy is relative to ω-Zr (lower in r²SCAN than its usual form), ferromagnetic fcc Ni and hcp Zn.", "Our list of phases has no other structure of this formula, so none was compared."], "values": {"formation_energy_eV_per_atom": -0.275, "energy_above_hull_meV_per_atom": 32, "cohesive_energy_eV_per_atom": 3.03, "band_gap_eV": 0.0, "states_at_fermi_level_per_eV_per_atom": 0.4, "unenhanced_sommerfeld_coefficient_mJ_per_K2_per_mol_of_atoms": 0.95, "density_g_per_cm3": 7.87, "volume_Å3_per_atom": 14.27, "magnetic_order": "none", "dimensions_of_bonding": 3, "is_polar": false, "nearest_neighbours_Å": {"Ni–Zn": 2.38, "Zr–Zn": 2.83}, "neighbours": {"Zr": "11 Zn at 2.83 to 2.97 Å and 6 Ni at 3.04 to 3.34 Å", "Ni1 and Ni2": "8 Zn at 2.38 to 2.59 Å and 4 Zr at 3.04 to 3.34 Å", "Zn1 and Zn4": "2 Ni at 2.38 to 2.42 Å, 6 Zn at 2.56 to 2.89 Å and 2 Zr at 2.83 to 2.88 Å", "Zn2": "3 Ni (1 at 2.40, 1 at 2.45 and 1 at 2.49 Å), 6 Zn at 2.56 to 3.00 Å and 3 Zr (1 at 2.86, 1 at 2.91 and 1 at 2.93 Å)", "Zn3": "3 Ni (1 at 2.49 and 2 at 2.59 Å), 5 Zn at 2.57 to 2.77 Å and 2 Zr at 2.92 and 2.97 Å", "Zn5": "3 Ni (1 at 2.43, 1 at 2.47 and 1 at 2.48 Å), 5 Zn at 2.58 to 2.87 Å and 3 Zr (1 at 2.89, 1 at 2.90 and 1 at 2.95 Å)"}, "shortest_distances_of_other_pairs_Å": {"Ni–Ni": 3.87}, "lowest_mixture_of_other_formulas": [{"formula": "ZrNi2Zn3", "space_group": "P6/mmm", "share_of_atoms": 0.567, "formation_energy_eV_per_atom": -0.357, "structure_is_from": "Alexandria"}, {"formula": "ZrNi2Zn20", "space_group": "Fd-3m", "share_of_atoms": 0.29, "formation_energy_eV_per_atom": -0.199, "structure_is_from": "the Materials Project"}, {"formula": "ZrZn3", "space_group": "P6_3/mmc", "share_of_atoms": 0.143, "formation_energy_eV_per_atom": -0.322, "structure_is_from": "the Materials Project"}], "energy_above_that_mixture_meV_per_atom": 32}, "structure": {"cell": {"a": 12.622, "b": 7.089, "c": 9.922, "beta": 115.79}, "sites": [["Zr", "8f", 0.167, 0.0788, 0.2422], ["Ni", "4c", 0.25, 0.25, 0], ["Ni", "8f", 0.0879, 0.2238, 0.5012], ["Zn", "4e", 0, 0.3441, 0.25], ["Zn", "8f", 0.0576, 0.0965, 0.9148], ["Zn", "8f", 0.1005, 0.4178, 0.057], ["Zn", "8f", 0.1124, 0.3156, 0.7442], ["Zn", "8f", 0.2191, 0.4142, 0.4275]], "relaxed_in": "r²SCAN", "before_relaxation": {"source": "a calculated one from the Alexandria database", "space_group": "C2/c", "cell": {"a": 12.524, "b": 7.345, "c": 9.984, "beta": 114.87}, "sites": [["Zr", "8f", 0.1528, 0.0946, 0.2451], ["Ni", "4c", 0.25, 0.25, 0], ["Ni", "8f", 0.0825, 0.2272, 0.4839], ["Zn", "4e", 0, 0.3875, 0.25], ["Zn", "8f", 0.0582, 0.101, 0.921], ["Zn", "8f", 0.1061, 0.427, 0.0619], ["Zn", "8f", 0.1239, 0.2953, 0.7405], ["Zn", "8f", 0.225, 0.4233, 0.4228]]}}, "notes_on_the_results": {"notes": ["DFT reaches this structure both by itself and after a learned potential has taken the relaxation's first steps. No distortion of lower symmetry was looked for, except any that an order of spins or orbitals brings, so the crystal may be unstable against one.", "No lower state came from starting with parallel or opposed spins."]}, "run_times": {"relaxation_and_ground_state": ["The learned potential PET-OMat, first guess at the structure, which DFT may not use (28 atoms): 18 s on 4 vCPUs (AMD EPYC).", "r²SCAN single point, 12 runs: from 17 s (28 atoms, 24 k-points, spin-polarised) to 74 s (56 atoms, 50 k-points, spin-polarised, light settings) on 16 vCPUs (Intel Xeon), summing to 8.6 min.", "r²SCAN relaxation, 2 runs (28 atoms): 39 s (45 k-points, 8 steps) and 53 s (108 k-points, 7 steps) on 16 vCPUs (Intel Xeon).", "r²SCAN single point with band energies (28 atoms, 144 k-points, bands at 172 k-points): 71 s on 16 vCPUs (Intel Xeon).", "Together these used 3.0 vCPU-hours."]}}